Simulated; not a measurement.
{"property": "binding energies and charge levels of a defect pair", "host": "rutile SnO₂", "formula": "SnO2", "space_group": "P4_2/mnm", "defect": "Sb on a site of Sn next to Zn on a site of Sn", "symbol": "Sb_Sn–Zn_Sn", "method": "The defects' values and the gaps are calculated by DFT, and not measured. The main ones are the hybrid HSE06's, with PBE0's and r²SCAN's beside them where those were obtained. The program is the DFT code, a plane-wave PAW code, at 420 eV, with one mean-value k-point in each supercell. In every functional the cell is held at r²SCAN's lattice, and the host's sites and the distances between them are r²SCAN's. At each charge r²SCAN relaxed many starts in the small cell (sites, bonds made or broken, spins and random moves), and the best of those in the main cell. HSE06 then relaxed the best few at the charges that might be stable, with further starts where a carrier might settle on one atom. PBE0, whose gap is wider, relaxed HSE06's lowest states again. Charged cells have Kumagai and Oba's correction (Phys. Rev. B 89, 195205), by our own code, with the static permittivity. Band edges are the perfect crystal's in the same functional, a hybrid's from a coarse mesh plus r²SCAN's change to a fine one, and they aren't shifted to the measured gap. As a check of the size, r²SCAN's lowest structures were relaxed again in the large cell. There is no spin–orbit coupling, dispersion term or vibrational energy. Each run's spin is collinear and fixed. Open shells with no net spin were tried only on dangling bonds in a covalent crystal, or where some moments had turned over by themselves. Holes on separate anions were mostly tried only with parallel spins, so their net spin is undecided.", "known_error": "Against 60 measured levels of pairs, most of them in Si and none a deep one in an oxide, this method's HSE06 missed by 0.09 eV on average and by at most 0.42, so close levels or spins may be in the wrong order, and 14 of the 60 came out metastable or at or beyond a band's edge. Against 18 measured binding energies HSE06 missed by 0.21 eV on average and by at most 0.74, nearly always binding too strongly. Other functionals' values weren't checked against measurements. Levels in wide-gap oxides and nitrides are probably less sure, since they move with the share of exact exchange. The large cell moved about 95% of r²SCAN's levels and bindings by 0.09 eV or less, though it tends to move a layered host's further. Searching 61 defects again, with three times the random moves, found a lower state in HSE06 for 5 of them, by 0.2 to 0.5 eV, and at 7 of 183 stable charges.", "definitions": "The two parts are nearest neighbours of their kinds of site, and an interstitial lies beside its partner or on an atom beside it. A binding energy is the separate parts' energy less the pair's, so it's positive where they attract. At a fixed charge the parts share it in the cheapest way that their counted states allow, which may leave a hole (h⁺) or an electron (e⁻) to the crystal. At a given Fermi level each has its own stable charge, and electrons come and go at that level. A neutral defect is the lowest of its neutral state and its charged ones with their carriers given to the crystal, at the band's edge or self-trapped. Each charge has the lowest sites, shape and spin that were found for it, so a level may join states on unlike sites. Levels are thermodynamic. Stable charges, structures and unlabelled values are HSE06's. A level at or just beyond an edge is of a localised state, and may lie inside the real gap, above all where HSE06's is too narrow. Another functional's values are for the same charges, from its own valence band, and may lie outside its own gap. They're left out where no such state was obtained in it, or its lowest isn't counted. A state isn't counted if a carrier has over 30% of its weight spread on the far half of the atoms, so shallow, hydrogen-like levels are missing, and such a donor or acceptor shows as charged across the gap. Nor is one in which the host breaks down at an extreme charge, by joining its anions with more holes than the parts bring or by further atoms leaving their sites, though most that have a milder charge's shape do count, as do most pairs with v_O at +2. Such states weren't searched in full. A state's energy is its cell's less the perfect cell's, with its electrons exchanged at the valence band's top and no reservoir for its atoms. Its nearest atoms are in Å from its middle. An atom's moment is the spin in its share of the cell, which can be a neighbour's dangling bond's. A small v is a vacancy.", "notes_with_values_in_HSE06_unless_they_name_another_method": ["Some of these results are doubtful; see the notes after them."], "band_gap_eV": {"HSE06": 2.84, "PBE0": 3.55, "r2SCAN": 1.77}, "binding_energies": {"at_fixed_charge": [{"reaction": "Sb_Sn(+1) + Zn_Sn(+1) → Sb_Sn–Zn_Sn(+2)", "binding_eV": {"HSE06": -0.21, "PBE0": -0.21}}, {"reaction": "Sb_Sn(+1) + Zn_Sn(0) → Sb_Sn–Zn_Sn(+1)", "binding_eV": {"HSE06": 0.22, "PBE0": 0.22}}, {"reaction": "Sb_Sn(+1) + Zn_Sn(-1) → Sb_Sn–Zn_Sn(0)", "binding_eV": {"HSE06": 0.73, "PBE0": 0.73, "r2SCAN": 0.59, "r2SCAN_in_the_large_cell": 0.56}}, {"reaction": "Sb_Sn(+1) + Zn_Sn(-2) → Sb_Sn–Zn_Sn(-1)", "binding_eV": {"HSE06": 1.01, "PBE0": 1.02, "r2SCAN": 1.01, "r2SCAN_in_the_large_cell": 1.0}}], "by_fermi_level_in_HSE06": [{"fermi_level": "the valence band's top", "reaction": "Sb_Sn(+1) + Zn_Sn(+2) + e⁻ → Sb_Sn–Zn_Sn(+2)", "doubt": "Undecided, since in HSE06 it would move by -1.6 eV with the rearranged states that aren't counted.", "binding_eV": {"HSE06": -0.22}}, {"fermi_level": "mid-gap", "reaction": "Sb_Sn(+1) + Zn_Sn(-2) → Sb_Sn–Zn_Sn(-1)", "binding_eV": {"HSE06": 1.01}}, {"fermi_level": "the conduction band's bottom", "reaction": "Sb_Sn(+1) + Zn_Sn(-2) → Sb_Sn–Zn_Sn(-1)", "binding_eV": {"HSE06": 1.01}}], "between_neutral_defects_in_HSE06": {"binding_eV": {"HSE06": 2.58}, "with_their_carriers_in_the_crystal": ["Sb_Sn(+1)"]}, "further_apart_in_r2SCAN": {"charge": -1, "about": "Some pairings beyond nearest neighbours, on the nearest pair's kinds of site, each relaxed once at its spin, with no search. A negative energy means that it's bound more strongly.", "pairings": [{"sites_apart_Å": 4.76, "energy_above_the_nearest_pair_eV": {"r2SCAN": 0.42}}, {"sites_apart_Å": 4.76, "energy_above_the_nearest_pair_eV": {"r2SCAN": 0.44}}]}}, "stable_charges_in_HSE06": [2, 1, 0, -1], "charge_transition_levels": [{"transition": "(+2/+1)", "above_valence_band_eV": {"HSE06": 0.06, "PBE0": 0.45}, "below_conduction_band_in_HSE06_eV": 2.78}, {"transition": "(+1/0)", "above_valence_band_eV": {"HSE06": 0.47, "PBE0": 0.87}, "below_conduction_band_in_HSE06_eV": 2.37}, {"transition": "(0/-1)", "above_valence_band_eV": {"HSE06": 0.94, "PBE0": 1.33, "r2SCAN": 0.24, "r2SCAN_in_the_large_cell": 0.25}, "below_conduction_band_in_HSE06_eV": 1.9}], "parts_alone": {"Sb_Sn": {"stable_charges_in_HSE06": [1], "charge_transition_levels": []}, "Zn_Sn": {"stable_charges_in_HSE06": [2, 1, 0, -1, -2], "charge_transition_levels": [{"transition": "(+2/+1)", "above_valence_band_eV": {"HSE06": 0.02, "PBE0": 0.4}, "below_conduction_band_in_HSE06_eV": 2.83}, {"transition": "(+1/0)", "above_valence_band_eV": {"HSE06": 0.49, "PBE0": 0.88, "r2SCAN": -0.19, "r2SCAN_in_the_large_cell": -0.17}, "below_conduction_band_in_HSE06_eV": 2.35}, {"transition": "(0/-1)", "above_valence_band_eV": {"HSE06": 0.98, "PBE0": 1.38, "r2SCAN": 0.19, "r2SCAN_in_the_large_cell": 0.17}, "below_conduction_band_in_HSE06_eV": 1.86}, {"transition": "(-1/-2)", "above_valence_band_eV": {"HSE06": 1.23, "PBE0": 1.62, "r2SCAN": 0.67, "r2SCAN_in_the_large_cell": 0.68}, "below_conduction_band_in_HSE06_eV": 1.61}]}}, "states": [{"method": "HSE06", "charge": 2, "stable_for_fermi_levels_eV": [0.0, 0.06], "net_spin_μB": 3, "structure": "One Sb lies on a 6-fold site of Sn, with 6 O at 1.95 to 2.02 Å. One Zn lies on a 6-fold site of Sn, with 6 O at 1.93 to 2.23 Å. Those two atoms are 3.02 Å apart. Its largest moments, in μB, are 0.94 on O, 0.91 on O and 0.91 on O.", "energy_eV": {"HSE06": 2252.695}, "of_which_Kumagai_Oba_correction_eV": 0.388, "nearest_atoms": ["Sb -0.07 0.07 -1.51", "Zn 0.07 -0.07 1.51", "O 1.44 -1.43 1.70", "O -1.00 -0.84 -0.05", "O 0.84 1.00 -0.05", "O 0.83 0.98 -3.06", "O -0.97 -0.84 -3.06", "O 1.36 -1.35 -1.54", "O -1.51 1.50 -1.54", "O -1.49 1.48 1.68", "O -1.01 -0.87 3.29", "O 0.86 1.01 3.29"], "next_state_found": {"method": "HSE06", "higher_by_eV": {"HSE06": 0.2}, "net_spin_μB": 3, "structure": "One Sb lies on a 6-fold site of Sn, with 6 O at 1.93 to 2.09 Å. One Zn lies on a 6-fold site of Sn, with 6 O at 2.03 to 2.26 Å. Those two atoms are 3.18 Å apart. Its largest moments, in μB, are 0.91 on O, 0.90 on O and 0.89 on O."}}, {"method": "HSE06", "charge": 1, "stable_for_fermi_levels_eV": [0.06, 0.47], "net_spin_μB": 2, "structure": "One Sb lies on a 6-fold site of Sn, with 6 O at 1.94 to 2.03 Å. One Zn lies on a 6-fold site of Sn, with 6 O at 1.95 to 2.29 Å. Those two atoms are 3.12 Å apart. Its largest moments, in μB, are 0.93 on O and 0.93 on O.", "energy_eV": {"HSE06": 2252.759}, "of_which_Kumagai_Oba_correction_eV": 0.03, "nearest_atoms": ["Sb 0.00 0.14 -1.55", "Zn 0.00 -0.14 1.55", "O -0.90 1.04 -0.08", "O -1.53 -1.35 1.62", "O 0.95 -0.79 -0.12", "O -1.42 -1.29 -1.59", "O -0.90 1.04 -3.12", "O 0.91 -0.76 -3.12", "O 1.44 1.57 -1.60", "O 0.95 -0.78 3.23", "O 1.40 1.58 1.62", "O -0.94 1.08 3.24"], "next_state_found": {"method": "HSE06", "higher_by_eV": {"HSE06": 0.03}, "net_spin_μB": 2, "structure": "One Sb lies on a 6-fold site of Sn, with 6 O at 1.95 to 2.02 Å. One Zn lies on a 6-fold site of Sn, with 6 O at 2.05 to 2.23 Å. Those two atoms are 3.03 Å apart. Its largest moments, in μB, are 0.91 on O and 0.91 on O."}}, {"method": "HSE06", "charge": 0, "stable_for_fermi_levels_eV": [0.47, 0.94], "net_spin_μB": 1, "structure": "One Sb lies on a 6-fold site of Sn, with 6 O at 1.94 to 2.02 Å. One Zn lies on a 6-fold site of Sn, with 6 O at 2.05 to 2.27 Å. Those two atoms are 3.12 Å apart. Its largest moments, in μB, are 0.92 on O.", "energy_eV": {"HSE06": 2253.233}, "of_which_Kumagai_Oba_correction_eV": 0, "nearest_atoms": ["Sb -0.06 0.06 -1.56", "Zn 0.06 -0.06 1.56", "O -0.97 0.97 -0.11", "O 0.88 -0.88 -0.14", "O 1.36 1.48 -1.60", "O -1.48 -1.36 -1.61", "O -0.96 0.96 -3.13", "O 0.84 -0.84 -3.13", "O 0.88 -0.88 3.25", "O -1.52 -1.40 1.62", "O 1.38 1.53 1.62", "O -1.01 1.01 3.25"], "next_state_found": {"method": "HSE06", "higher_by_eV": {"HSE06": 0.14}, "net_spin_μB": 1, "structure": "One Sb lies on a 6-fold site of Sn, with 6 O at 1.94 to 2.03 Å. One Zn lies on a 6-fold site of Sn, with 6 O at 1.96 to 2.22 Å. Those two atoms are 3.19 Å apart. Its largest moments, in μB, are 0.91 on O."}}, {"method": "HSE06", "charge": -1, "stable_for_fermi_levels_eV": [0.94, 2.84], "net_spin_μB": 0, "structure": "One Sb lies on a 6-fold site of Sn, with 6 O at 1.94 to 2.03 Å. One Zn lies on a 6-fold site of Sn, with 6 O at 2.08 to 2.19 Å. Those two atoms are 3.19 Å apart.", "energy_eV": {"HSE06": 2254.175}, "of_which_Kumagai_Oba_correction_eV": 0.262, "nearest_atoms": ["Sb 0.00 0.00 -1.60", "Zn 0.00 0.00 1.60", "O -0.92 0.92 -0.16", "O 0.92 -0.92 -0.16", "O -1.43 -1.42 -1.65", "O 1.43 1.42 -1.65", "O 0.90 -0.90 -3.18", "O -0.90 0.90 -3.18", "O 1.47 1.47 1.56", "O -1.47 -1.47 1.56", "O 0.93 -0.94 3.21", "O -0.94 0.94 3.21"], "next_state_found": {"method": "HSE06", "higher_by_eV": {"HSE06": 0.2}, "net_spin_μB": 0, "structure": "One Sb lies on a 6-fold site of Sn, with 6 O at 1.92 to 2.02 Å. One Zn lies on a 6-fold site of Sn, with 6 O at 2.08 to 2.21 Å. Those two atoms are 3.74 Å apart."}}], "search": {"charges_tried": [-3, -2, -1, 0, 1, 2], "r2SCAN_relaxations_in_the_small_cell": 346, "r2SCAN_relaxations_in_the_main_cell": 23, "HSE06_relaxations": 19}, "host_crystal": {"lattice": "relaxed in r²SCAN", "primitive_cell_Å": ["0.0000 0.0000 3.2003", "4.7600 0.0000 0.0000", "0.0000 4.7600 0.0000"], "atoms_Å": ["Sn 0.0000 0.0000 0.0000", "Sn 2.3800 2.3800 1.6002", "O 1.4560 1.4560 0.0000", "O 3.3040 3.3040 0.0000", "O 0.9240 3.8361 1.6002", "O 3.8361 0.9240 1.6002"], "static_permittivity_in_r2SCAN_xx_yy_zz": [11.9, 11.9, 9.6], "supercells": {"small": {"atoms": 72, "nearest_image_Å": 9.6}, "main": {"atoms": 120, "nearest_image_Å": 12.4, "matrix": [[-2, 2, -1], [2, -1, -2], [-2, -2, 1]], "k_point": [0.188, -0.23, 0.25]}, "large": {"atoms": 288, "nearest_image_Å": 16.5}}}, "notes_on_the_results": {"notes_with_values_in_HSE06_unless_they_name_another_method": ["Zn_Sn(+2) has a state in which atoms of the host have joined or left their sites to take the further holes, which isn't counted. It would lie under the less positive charges for a Fermi level below 1.04 eV. The state that is given lies 1.64 eV above it."]}, "run_times": ["search of many r²SCAN relaxations, four at a time, in the small cell, 10 runs (72 atoms): 563 to 2,226 s each on 16 vCPUs (AMD EPYC).", "r²SCAN relaxation, in the main cell, 26 runs: 38 to 310 s each on 8 vCPUs (AMD EPYC).", "HSE06 band edges, in the primitive cell (6 atoms): 9 s on 32 vCPUs (AMD EPYC).", "r²SCAN band edges, in the primitive cell, 2 runs (6 atoms): 8 s each on 32 vCPUs (AMD EPYC).", "HSE06 relaxation, in the main cell, 20 runs: 6 to 41 s each on one H100.", "r²SCAN relaxation, in the large cell, 4 runs: 4 to 11 s each on one H100.", "PBE0 relaxation, in the main cell, 5 runs: 5 to 9 s each on one H100.", "PBE0 band edges, in the primitive cell (6 atoms): 8 s on 32 vCPUs (AMD EPYC)."]}